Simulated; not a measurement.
{"material": "amorphous SiO₂/largely crystalline HfO₂ with an oxide layer of 75% Ta and 25% Ba", "family": "dipole layers between amorphous silica and largely crystalline hafnia", "design": {"dopant": "Ta", "codopant": "Ba", "share": 25}, "added_cations_1e14_per_cm2": {"Ba": 1.81, "Ta": 5.44}, "method": "Learned potentials made this structure. NEP89 quenched the two films, and PET-MAD relaxed them, and then, with every mass set to 25 u, melted the middle of the stack at 5000 K, held it at 3200 K for 4.5 ps, cooled it to 1400 K in 9 ps and then to 100 K, and relaxed it. r²SCAN at 500 eV (PAW, Γ point, dipole correction) then relaxed it for up to 12 steps, towards 0.12 eV/Å. Atoms tagged 0 stayed where the potentials put them, and those tagged 2 moved as one body. The undoped stacks' and crystalline oxides' values were calculated beforehand in the DFT code, with the same PAW files. A threshold shift is the vacuum step of a blank, which is the same stack with a layer of HfO₂, less this stack's.", "check_against_measurements": "This method missed its check: for six elements, differences between mean shifts were 0.32 V off, where 0.25 was allowed and predicting no change gives 0.44. That supports a large change's direction, and not its size. The other quantities are unchecked. No measured shift was compared for Ba.", "limits": "There is no silicon channel, gate metal or fixed charge, and the layer was put at the interface by hand. The potentials have no explicit long-range electrostatics. PET-MAD's energies favour large dipoles more than r²SCAN's do, so it probably exaggerates differences between layers. The slab's free faces can set its gap. The melt's height is fixed by an assumed volume for each oxide, which the added thickness mostly repeats.", "note": "This is one small glass. Its step scatters from glass to glass by 0.6 to 1.2 V, depending on the layer, so only the mean of many is a prediction. A state's shares are as the DFT code divides it among the atoms, and another division would give other shares.", "zero_of_the_shifts": "The blank only adds HfO₂ to HfO₂, which should shift nothing, yet its vacuum step lies 0.26 ± 0.05 V from that of the stack with no layer, for an unknown cause. So the zero of these shifts is unsure by about that much, and those from the blank were mostly more negative than the measured ones.", "threshold_shift_of_all_cells_V": {"mean": -0.51, "standard_error": 0.082, "cells": 127, "mean_from_the_stack_with_no_layer": -0.246}, "r2SCAN": {"vacuum_step_hafnia_less_silica_eV": -0.891, "slab_gap_eV": 3.975, "highest_filled_state_shares": {"Si": 0.02, "O": 0.96, "Hf": 0.0, "Ta": 0.02, "Ba": 0.0}, "lowest_empty_state_shares": {"Si": 0.01, "O": 0.33, "Hf": 0.04, "Ta": 0.6, "Ba": 0.02}, "threshold_shift_V": -0.35, "largest_force_left_eV_per_angstrom": 0.123, "dopants": {"Ba": {"effective_coordination_number": 6.64, "oxygen_bond_angstrom": 2.775, "share_of_its_oxygens_on_Si": 0.38, "share_of_its_oxygens_on_Hf": 0.38}, "Ta": {"effective_coordination_number": 4.73, "oxygen_bond_angstrom": 1.92, "share_of_its_oxygens_on_Si": 0.33, "share_of_its_oxygens_on_Hf": 0.33}}, "Si_O_Si_bridges": 44, "oxygens_on_one_Si": 8, "O_O_bonds": 0}, "structure_from_the_learned_potentials": {"cell_angstrom": [10.5, 10.5, 30.0], "elements": "Si Si O O O O Si Si O Si Si Si O O Si O O O O O Si Si Si O Si Si O O Si Si O Si O O O O O Si Si O O O O O O O O O O O Si O Si O O O Si O O O Si O O O O O O O O Si Si O O O O O Hf Hf Hf O O O Hf O O O O O Hf O Hf O Hf O O O O Hf O O Hf O Hf Hf Hf O O Hf Hf O Hf O O O O O Hf O O O O O Hf Hf Hf O Hf O Hf O O O O O O Hf O O O O O Hf O Hf O O Ta Ta O O O O O O O O Ba Ta Ta O O O Ba Ta O O O O Ta", "tags": "1110111010001000001010101001111100010000111001100100101001011110011001011121111112121222212121211222122211121122221211122121211222111122222211211111111111111111111111111", "positions_angstrom": [[2.703, 0.765, 12.669], [8.225, 0.925, 9.322], [1.649, 5.859, 9.936], [2.651, 1.291, 7.385], [10.363, 4.408, 11.316], [6.216, 9.151, 13.287], [5.434, 7.212, 10.745], [8.625, 1.405, 6.275], [8.392, 7.486, 13.094], [2.862, 2.906, 7.315], [1.826, 6.92, 8.668], [10.411, 3.842, 6.226], [4.81, 5.927, 9.891], [6.499, 3.457, 7.549], [7.624, 4.631, 7.593], [4.256, 3.054, 6.394], [7.015, 5.874, 6.769], [8.949, 10.359, 5.853], [5.903, 6.743, 12.26], [7.37, 8.236, 5.727], [9.161, 0.454, 11.815], [3.783, 0.12, 7.422], [0.904, 5.651, 11.399], [3.461, 9.398, 6.391], [6.767, 7.69, 13.307], [7.291, 8.768, 8.933], [8.755, 1.414, 7.919], [1.873, 5.182, 12.62], [9.399, 3.486, 12.256], [7.295, 3.787, 10.245], [9.855, 9.669, 12.56], [4.286, 4.33, 9.933], [2.096, 7.242, 5.522], [6.136, 8.044, 8.043], [7.091, 1.838, 5.789], [5.709, 3.566, 10.029], [9.135, 4.276, 7.138], [0.604, 6.722, 6.009], [6.324, 7.329, 6.58], [3.176, 3.6, 8.774], [2.453, 2.398, 12.726], [9.07, 9.372, 15.657], [7.843, 2.299, 10.01], [7.843, 4.937, 9.156], [9.776, 2.42, 5.644], [6.899, 7.919, 10.289], [1.82, 8.358, 9.527], [1.421, 3.504, 6.809], [3.222, 7.095, 7.845], [9.828, 1.911, 12.068], [3.409, 7.758, 6.367], [8.639, 8.682, 7.974], [9.905, 8.036, 12.866], [4.869, 7.239, 5.858], [4.221, 8.31, 10.807], [10.0, 7.893, 5.744], [8.78, 8.806, 6.326], [2.517, 10.393, 11.251], [7.026, 10.352, 9.181], [7.905, 4.039, 11.746], [2.972, 3.966, 12.82], [6.523, 7.114, 14.844], [7.621, 0.545, 12.237], [5.224, 0.85, 7.198], [3.758, 9.966, 8.883], [9.73, 1.19, 15.38], [3.735, 4.108, 11.409], [0.204, 5.249, 5.389], [0.657, 6.54, 7.627], [3.048, 9.264, 10.158], [5.748, 2.313, 6.677], [9.333, 0.162, 10.225], [0.899, 9.43, 20.949], [6.102, 2.49, 20.95], [7.855, 2.474, 24.606], [6.101, 9.318, 20.855], [9.92, 7.738, 20.52], [4.866, 4.178, 20.531], [2.019, 6.185, 19.151], [0.736, 2.491, 17.19], [1.154, 4.291, 19.141], [2.605, 5.979, 24.599], [4.662, 7.745, 20.452], [10.296, 2.477, 24.549], [1.419, 4.163, 15.21], [7.857, 5.973, 24.601], [2.598, 9.478, 24.603], [10.25, 7.73, 22.592], [9.001, 7.726, 24.178], [5.907, 7.559, 18.818], [6.414, 9.474, 23.078], [0.859, 2.423, 20.88], [9.002, 0.723, 24.181], [8.502, 7.645, 18.979], [7.528, 4.221, 22.789], [3.264, 7.858, 18.91], [7.736, 2.236, 17.002], [3.748, 0.725, 24.179], [5.0, 0.724, 22.594], [7.53, 0.722, 22.792], [1.958, 2.345, 18.791], [5.001, 7.723, 22.592], [3.748, 7.727, 24.176], [3.751, 4.226, 24.18], [10.018, 0.677, 20.505], [3.592, 9.549, 20.72], [0.896, 6.08, 20.926], [1.165, 5.979, 23.072], [7.375, 2.55, 18.959], [6.143, 6.002, 20.943], [6.415, 5.973, 23.077], [7.529, 7.726, 22.79], [5.0, 4.225, 22.596], [10.252, 0.725, 22.593], [8.838, 2.283, 20.356], [10.297, 5.978, 24.546], [7.285, 9.354, 19.163], [3.291, 0.659, 18.794], [3.598, 2.678, 20.213], [2.278, 7.73, 22.784], [2.28, 0.729, 22.787], [6.806, 9.117, 17.032], [6.414, 2.471, 23.079], [7.462, 5.879, 19.343], [1.162, 9.479, 23.073], [6.106, 4.196, 18.941], [4.684, 0.832, 20.375], [10.293, 9.479, 24.548], [1.165, 2.478, 23.075], [2.603, 2.478, 24.604], [8.807, 9.532, 20.63], [4.212, 0.445, 13.117], [8.907, 5.941, 20.801], [0.71, 7.781, 18.936], [5.039, 9.474, 24.546], [9.002, 4.223, 24.176], [5.045, 2.474, 24.552], [5.047, 5.978, 24.552], [7.85, 9.475, 24.611], [2.279, 4.228, 22.789], [1.256, 9.594, 16.506], [10.1, 4.176, 20.448], [10.251, 4.224, 22.59], [2.123, 9.527, 19.26], [0.154, 7.055, 11.813], [0.3, 8.122, 14.237], [3.037, 4.794, 16.089], [6.088, 0.674, 13.406], [3.647, 5.814, 20.328], [6.029, 2.483, 13.34], [1.649, 0.221, 13.794], [6.652, 0.591, 15.213], [3.762, 4.329, 14.228], [4.574, 6.108, 16.428], [9.341, 4.493, 16.343], [0.789, 0.619, 18.997], [9.987, 6.989, 16.588], [0.374, 9.974, 15.021], [6.059, 7.296, 16.706], [3.28, 3.501, 17.34], [1.963, 5.982, 17.097], [9.438, 3.677, 13.853], [6.886, 4.198, 14.818], [10.37, 3.202, 15.683], [6.194, 0.75, 19.056], [7.327, 6.103, 17.174], [8.662, 4.282, 18.972], [8.6, 0.164, 18.273], [8.105, 0.363, 16.411]]}, "structure_after_r2SCAN": {"cell_angstrom": [10.5, 10.5, 30.0], "elements": "Si Si O O O O Si Si O Si Si Si O O Si O O O O O Si Si Si O Si Si O O Si Si O Si O O O O O Si Si O O O O O O O O O O O Si O Si O O O Si O O O Si O O O O O O O O Si Si O O O O O Hf Hf Hf O O O Hf O O O O O Hf O Hf O Hf O O O O Hf O O Hf O Hf Hf Hf O O Hf Hf O Hf O O O O O Hf O O O O O Hf Hf Hf O Hf O Hf O O O O O O Hf O O O O O Hf O Hf O O Ta Ta O O O O O O O O Ba Ta Ta O O O Ba Ta O O O O Ta", "tags": "1110111010001000001010101001111100010000111001100100101001011110011001011121111112121222212121211222122211121122221211122121211222111122222211211111111111111111111111111", "positions_angstrom": [[2.614, 0.623, 12.655], [8.231, 0.921, 9.312], [1.678, 5.819, 9.894], [2.651, 1.291, 7.385], [10.344, 4.336, 11.214], [6.132, 8.929, 12.972], [5.426, 7.136, 10.629], [8.625, 1.405, 6.275], [8.422, 7.429, 12.942], [2.862, 2.906, 7.315], [1.826, 6.92, 8.668], [10.411, 3.842, 6.226], [4.784, 5.88, 9.761], [6.499, 3.457, 7.549], [7.624, 4.631, 7.593], [4.256, 3.054, 6.394], [7.015, 5.874, 6.769], [8.949, 10.359, 5.853], [5.935, 6.519, 12.068], [7.37, 8.236, 5.727], [9.2, 0.376, 11.725], [3.783, 0.12, 7.422], [0.91, 5.562, 11.327], [3.461, 9.398, 6.391], [6.779, 7.504, 13.087], [7.291, 8.768, 8.933], [8.755, 1.414, 7.919], [1.858, 5.059, 12.544], [9.364, 3.443, 12.163], [7.276, 3.774, 10.218], [9.925, 9.586, 12.402], [4.283, 4.295, 9.884], [2.096, 7.242, 5.522], [6.136, 8.044, 8.043], [7.091, 1.838, 5.789], [5.705, 3.534, 9.984], [9.135, 4.276, 7.138], [0.604, 6.722, 6.009], [6.324, 7.329, 6.58], [3.176, 3.6, 8.774], [2.413, 2.25, 12.585], [9.108, 9.161, 15.734], [7.856, 2.294, 10.005], [7.843, 4.937, 9.156], [9.776, 2.42, 5.644], [6.903, 7.887, 10.258], [1.788, 8.348, 9.499], [1.421, 3.504, 6.809], [3.222, 7.095, 7.845], [9.789, 1.857, 12.046], [3.409, 7.758, 6.367], [8.639, 8.682, 7.974], [9.937, 7.986, 12.746], [4.869, 7.239, 5.858], [4.212, 8.232, 10.733], [10.0, 7.893, 5.744], [8.78, 8.806, 6.326], [2.448, 10.279, 11.232], [7.026, 10.352, 9.181], [7.873, 4.031, 11.718], [2.934, 3.811, 12.718], [6.543, 6.897, 14.59], [7.65, 0.334, 12.077], [5.224, 0.85, 7.198], [3.758, 9.966, 8.883], [9.503, 0.944, 15.188], [3.724, 4.035, 11.34], [0.204, 5.249, 5.389], [0.657, 6.54, 7.627], [3.038, 9.214, 10.126], [5.748, 2.313, 6.677], [9.402, 0.168, 10.129], [0.464, 9.035, 20.486], [5.688, 2.098, 20.54], [7.407, 2.07, 24.19], [5.662, 8.942, 20.483], [9.523, 7.342, 20.108], [4.427, 3.798, 20.104], [1.601, 5.755, 18.728], [0.964, 1.895, 16.607], [0.69, 3.87, 18.681], [2.157, 5.574, 24.183], [4.216, 7.357, 20.039], [9.849, 2.072, 24.132], [1.404, 3.819, 14.854], [7.409, 5.568, 24.185], [2.151, 9.073, 24.187], [9.803, 7.325, 22.176], [8.554, 7.321, 23.762], [5.518, 7.297, 18.399], [5.967, 9.069, 22.662], [0.456, 2.036, 20.478], [8.555, 0.318, 23.764], [8.084, 7.281, 18.609], [7.08, 3.816, 22.373], [2.832, 7.432, 18.523], [7.39, 1.915, 16.738], [3.301, 0.32, 23.762], [4.553, 0.319, 22.178], [7.082, 0.317, 22.376], [1.606, 1.953, 18.51], [4.554, 7.318, 22.176], [3.301, 7.322, 23.759], [3.303, 3.821, 23.764], [9.577, 0.276, 20.08], [3.169, 9.139, 20.277], [0.478, 5.661, 20.503], [0.718, 5.574, 22.656], [6.977, 2.152, 18.71], [5.702, 5.626, 20.519], [5.967, 5.568, 22.661], [7.081, 7.321, 22.374], [4.553, 3.82, 22.179], [9.804, 0.32, 22.177], [8.435, 1.938, 20.111], [9.85, 5.573, 24.13], [6.914, 9.02, 18.88], [2.91, 0.289, 18.415], [3.187, 2.261, 19.896], [1.831, 7.325, 22.368], [1.832, 0.324, 22.371], [6.646, 8.905, 16.703], [5.966, 2.066, 22.662], [7.062, 5.481, 18.975], [0.715, 9.074, 22.657], [5.715, 3.806, 18.569], [4.262, 0.401, 19.988], [9.845, 9.074, 24.132], [0.718, 2.073, 22.659], [2.156, 2.073, 24.188], [8.38, 9.115, 20.329], [4.098, 0.229, 13.122], [8.487, 5.557, 20.419], [0.276, 7.337, 18.5], [4.592, 9.069, 24.13], [8.554, 3.818, 23.76], [4.598, 2.069, 24.136], [4.6, 5.573, 24.136], [7.402, 9.07, 24.195], [1.832, 3.823, 22.373], [1.3, 9.281, 16.524], [9.684, 3.785, 20.061], [9.804, 3.819, 22.174], [1.702, 9.139, 18.745], [0.197, 6.975, 11.743], [0.28, 8.061, 14.153], [2.841, 4.659, 15.834], [6.006, 0.437, 13.115], [3.212, 5.418, 19.941], [5.929, 2.237, 12.936], [1.546, 0.136, 13.805], [6.569, 0.354, 14.881], [3.792, 4.126, 14.08], [4.263, 6.114, 16.016], [9.459, 3.996, 16.36], [0.383, 0.296, 18.6], [9.595, 6.601, 16.175], [0.362, 9.811, 15.092], [5.827, 7.069, 16.387], [3.105, 3.578, 17.258], [1.578, 5.782, 16.648], [9.362, 3.652, 13.758], [6.643, 3.861, 14.594], [10.363, 2.846, 15.387], [5.771, 0.34, 18.677], [6.957, 5.704, 16.83], [8.229, 3.87, 18.64], [8.255, -0.015, 18.169], [7.878, 0.1, 16.231]]}, "run_times": ["melt and quench of 2 cells with the learned potential PET-MAD, 64 runs (169 atoms): 2,035 to 5,130 s each on 4 vCPUs (AMD EPYC, Intel Xeon).", "r²SCAN relaxation, 128 runs (169 atoms): 124 to 1,449 s each on 16 vCPUs (AMD EPYC, Intel Xeon).", "HSE06 single point, 4 runs (169 atoms): 440 to 736 s each on 16 vCPUs (AMD EPYC, Intel Xeon)."]}